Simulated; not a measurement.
{"formula": "Ca2Ag3Zn5", "space_group": "P-4m2", "property": "plasma frequency and Fermi velocity", "method": {"name": "r²SCAN", "program": "The DFT code and BoltzTraP2 26.3.1", "known_error": "In our tests on 28 metals, its plasma frequencies missed the measured ones by 13% in the median and were mostly too high, most of all in the magnets Fe and FeSn, at 1.7 and 2.6 times the measured."}, "notes": ["BoltzTraP2 interpolated the bands from 676 irreducible k-points. The sums over the Fermi surface are at 300 K, without spin–orbit coupling. The plasma frequency is Drude's, unscreened. All electrons are taken to have one mean free path λ, which isn't calculated. Correlations that make electrons heavier are left out."], "values": {"plasma_frequency_eV": 5.59, "rms_fermi_velocity_1e5_m_per_s": 7.72, "resistivity_times_mean_free_path_1e-16_ohm_m2": 13.3, "lowest_plasma_frequency_eV": 4.03, "highest_plasma_frequency_eV": 6.23, "resistivity_times_mean_free_path_along_best_axis_1e-16_ohm_m2": 10.9, "resistivity_times_mean_free_path_along_worst_axis_1e-16_ohm_m2": 23.5}, "structure": {"cell": {"a": 4.07, "c": 11.878}, "sites": [["Ca", "2g", 0, 0.5, 0.2675], ["Ag", "1a", 0, 0, 0], ["Ag", "2g", 0, 0.5, 0.8461], ["Zn", "1b", 0.5, 0.5, 0], ["Zn", "1c", 0.5, 0.5, 0.5], ["Zn", "1d", 0, 0, 0.5], ["Zn", "2g", 0, 0.5, 0.6289]], "relaxed_in": "r²SCAN", "starting_structure": "a calculated one from the Alexandria database"}, "ground_state": {"method": "r²SCAN", "program": "dft", "energy_above_hull_meV_per_atom": 60, "magnetic_order": "none"}, "notes_on_the_results": {"notes": ["The plasma frequency is 6.23 eV in the ab plane and 4.03 along c, with a root mean square of 5.59. On their own k-mesh, these sums have 0.40 states per eV and atom at the Fermi level.", "The resistivity times λ is 10.9 × 10⁻¹⁶ Ω m² in the ab plane and 23.5 along c, with a harmonic mean of 13.3."]}, "run_times": {"this_property": ["r²SCAN single point with band energies (10 atoms, 256 k-points, bands at 50 k-points): 51 s on 4 vCPUs (Intel Xeon).", "r²SCAN single point with band energies, 6 runs (10 atoms, 256 k-points): from 10 s (bands at 115 k-points) to 48 s (bands at 676 k-points) on 16 vCPUs, summing to 2.9 min.", "BoltzTraP2, band interpolation and Boltzmann transport, 4 runs (10 atoms, 10 bands): from 13 s (50 irreducible k-points) to 18 s (676 irreducible k-points) on 4 vCPUs (Intel Xeon), summing to 61 s.", "Together these used 53 vCPU-minutes."]}}